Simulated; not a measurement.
{"material": "amorphous B₆₄Si₃₆ oxide", "family": "silicate glasses and oxynitrides", "design": {"base": "Si", "second": "B", "second_percent": 64, "third": null, "third_percent": 0, "fourth": null, "fourth_percent": 0, "nitrogen": 0}, "nominal_atomic_percent": {"B": 23.88, "O": 62.69, "Si": 13.43}, "method": "One cell of this glass, which learned potentials quenched from the melt and DFT then relaxed. One cell's values scatter about the glass's. Springs kept the hot anions from pairing. So fast a quench leaves more disorder than a real glass has, and the composition may really crystallise or unmix. VASP then calculated the cells in r²SCAN+rVV10 at one k-point, without spin. A cell counts as relaxed if no force is over 0.15 eV/Å. A learned potential proposes how the ions follow a strain or a field, and directions in which it slides are pinned. That can leave one cell's modulus a fifth too high. The moduli are Voigt's averages, an upper bound. Neighbours are counted within 1.32 times the cation's usual distance to its three nearest anions, and their means are over the cations. The mean bond length averages each kind of bond's median. The formation energy is from the elements' crystals and molecules, whose runs had their own cutoff and k-meshes, with no correction. The electrons' responses are plain r²SCAN's. The spectrum is of independent electrons on a finer mesh, with the empty bands raised by HSE06's shift. Tauc's line is fitted where α is 30,000 to 200,000 per cm, and no gap is given where it ends well below the cells' lowest transitions. The index is at 633 nm, from ε∞ in a finite field, with that spectrum's dispersion.", "check_against_measurements": {"summary": "Against measurements on dense films and bulk glasses of oxides and oxynitrides, this method's mean error, and its root-mean-square error in a change, were: density 1% low and 5% (45 cases); Young's modulus 18% low and 21% (29 cases); index 1% high and 3% (34 cases); dielectric constant κ 3% low and 37% (76 cases); Tauc gap 13% low and 23% (31 cases, and 1 with no value). Over amorphous materials of all sorts, they were 1% high and 2% for 50 bond lengths, and 1% high and 13% for 53 coordination numbers. No formation energy or thermal conductivity was compared.", "properties": {"density": {"bar": "met", "least_change_taken_as_resolved": "12%"}, "Young's modulus": {"bar": "missed, with an error in a change of 21% (23% among films), against a bar of 11% and 64% for predicting no change", "least_change_taken_as_resolved": "26%"}, "refractive index": {"bar": "missed, with an error in a change of 4.1% among films, against a bar of 3.5% and 19% for predicting no change", "least_change_taken_as_resolved": "7%"}, "dielectric constant κ": {"bar": "missed, with an error in a change of 37% (45% among films), against a bar of 15% and 90% for predicting no change", "least_change_taken_as_resolved": "57%"}, "Tauc gap": {"bar": "missed, with an error in a change of 23%, against a bar of 9% and 39% for predicting no change", "least_change_taken_as_resolved": "26%"}, "mean bond length": {"bar": "missed, with an error in a change of 2.7% among films, against a bar of 2% and 22% for predicting no change", "least_change_taken_as_resolved": "4%"}, "mean coordination number": {"bar": "missed, with an error in a change of 13% (15% among films), against a bar of 10% and 69% for predicting no change", "least_change_taken_as_resolved": "17%"}}}, "atoms_in_the_cell": {"B": 24, "O": 64, "Si": 14}, "density_g_per_cm3": 2.087, "youngs_modulus_gpa": 34.798, "mean_coordination": 3.395, "mean_bond_length_angstrom": 1.477, "formation_energy_ev_per_atom": -2.687, "static_dielectric_constant": 3.711, "refractive_index": 1.482, "tauc_gap_ev": 7.953, "bulk_modulus_gpa": 21.965, "shear_modulus_gpa": 14.078, "electronic_dielectric_constant": 2.174, "hse06_gap_between_levels_at_gamma_ev": 6.702, "failures": [], "structure_from_the_learned_potential": {"cubic_cell_side_angstrom": 10.955, "positions_angstrom": {"B": [[9.265, 2.185, 6.774], [5.811, 8.16, 7.773], [3.831, 8.338, 6.488], [6.92, 0.223, 10.21], [8.05, 7.011, 7.466], [5.646, 10.471, 4.181], [10.624, 6.019, 1.149], [0.028, 8.999, 5.161], [9.095, 1.191, 0.073], [6.155, 1.533, 5.461], [3.347, 6.383, 3.174], [0.556, 9.012, 9.438], [3.485, 10.839, 9.616], [5.891, 6.848, 9.724], [0.326, 2.258, 10.628], [4.037, 8.921, 2.827], [7.447, 3.275, 4.151], [10.386, 7.037, 6.75], [3.438, 8.905, 0.408], [2.941, 3.803, 7.47], [3.673, 4.259, 2.198], [0.081, 0.397, 6.002], [2.004, 3.268, 1.054], [9.632, 5.029, 10.028]], "O": [[5.454, 0.815, 4.551], [6.749, 3.882, 0.379], [6.489, 3.093, 8.797], [3.275, 10.921, 8.268], [6.366, 0.431, 8.99], [7.294, 3.08, 2.837], [3.423, 9.626, 10.215], [9.103, 8.843, 3.3], [10.195, 1.478, 6.096], [2.86, 3.445, 10.939], [6.594, 7.347, 10.776], [3.465, 2.919, 8.371], [5.899, 5.518, 9.459], [2.901, 5.695, 4.288], [7.61, 5.807, 6.88], [2.97, 7.625, 0.366], [3.745, 4.315, 6.487], [0.758, 2.732, 0.89], [1.198, 1.991, 9.611], [10.239, 6.684, 2.281], [2.459, 3.624, 2.277], [8.789, 8.713, 0.3], [2.202, 5.925, 9.38], [3.551, 7.72, 3.249], [6.579, 10.058, 10.901], [0.649, 6.579, 7.333], [0.091, 9.116, 1.577], [1.215, 0.397, 6.775], [10.849, 10.382, 5.077], [5.079, 8.812, 6.823], [3.94, 9.425, 1.562], [1.631, 4.154, 7.56], [9.335, 7.159, 7.791], [3.66, 6.986, 6.426], [1.304, 9.204, 8.352], [7.265, 7.316, 4.358], [8.435, 4.693, 9.475], [2.809, 9.215, 6.272], [4.827, 3.536, 2.174], [7.785, 1.2, 10.643], [6.798, 8.533, 2.071], [9.542, 0.244, 0.955], [6.918, 9.957, 4.262], [1.003, 5.945, 0.826], [10.523, 8.372, 6.227], [0.581, 7.83, 10.124], [3.612, 1.06, 10.299], [10.745, 10.009, 9.988], [8.366, 1.573, 7.609], [0.544, 8.331, 4.054], [9.213, 3.552, 6.575], [5.184, 7.676, 8.887], [4.598, 9.722, 3.773], [9.645, 5.449, 0.385], [7.194, 2.397, 5.113], [5.858, 1.471, 6.767], [10.751, 4.901, 9.277], [7.161, 8.027, 7.666], [9.929, 2.092, 10.453], [6.558, 5.521, 2.536], [5.381, 5.545, 4.944], [7.834, 4.633, 4.61], [9.929, 6.023, 5.71], [3.739, 5.632, 2.108]], "Si": [[6.69, 5.862, 4.104], [1.02, 5.43, 8.345], [10.041, 9.737, 0.474], [7.537, 8.676, 3.501], [2.138, 10.181, 7.389], [1.752, 6.827, 10.637], [6.341, 4.035, 1.898], [6.809, 1.698, 8.063], [2.8, 2.357, 9.732], [7.191, 8.676, 0.51], [10.512, 8.194, 2.809], [8.785, 5.002, 6.086], [6.908, 4.294, 9.776], [3.871, 5.643, 5.582]]}}, "structure_relaxed_by_dft": {"cubic_cell_side_angstrom": 11.008, "positions_angstrom": {"B": [[9.294, 2.194, 6.809], [5.831, 8.188, 7.816], [3.85, 8.381, 6.524], [6.955, 0.224, 10.262], [8.088, 7.036, 7.506], [5.695, 10.517, 4.208], [10.698, 6.041, 1.146], [0.019, 9.038, 5.182], [9.144, 1.184, 0.07], [6.188, 1.548, 5.503], [3.378, 6.435, 3.197], [0.553, 9.039, 9.487], [3.491, 10.889, 9.658], [5.917, 6.887, 9.783], [0.328, 2.284, 10.68], [4.077, 8.966, 2.839], [7.475, 3.302, 4.174], [10.434, 7.07, 6.789], [3.465, 8.941, 0.402], [2.958, 3.83, 7.502], [3.7, 4.319, 2.19], [0.052, 0.383, 6.038], [2.017, 3.322, 1.036], [9.69, 5.045, 10.074]], "O": [[5.507, 0.803, 4.6], [6.801, 3.916, 0.388], [6.518, 3.113, 8.866], [3.259, 10.956, 8.312], [6.392, 0.449, 9.045], [7.315, 3.112, 2.859], [3.443, 9.679, 10.271], [9.144, 8.847, 3.313], [10.215, 1.458, 6.148], [2.88, 3.468, 10.968], [6.6, 7.403, 10.843], [3.471, 2.933, 8.402], [5.954, 5.555, 9.521], [2.936, 5.73, 4.306], [7.656, 5.823, 6.92], [2.987, 7.663, 0.346], [3.763, 4.359, 6.526], [0.759, 2.803, 0.874], [1.207, 1.998, 9.668], [10.321, 6.71, 2.282], [2.481, 3.691, 2.251], [8.821, 8.746, 0.306], [2.207, 5.951, 9.419], [3.59, 7.772, 3.284], [6.624, 10.106, 10.947], [0.639, 6.604, 7.38], [0.072, 9.148, 1.584], [1.179, 0.355, 6.823], [10.874, 10.42, 5.104], [5.098, 8.853, 6.871], [3.974, 9.448, 1.561], [1.646, 4.186, 7.597], [9.376, 7.195, 7.828], [3.699, 7.024, 6.438], [1.299, 9.231, 8.399], [7.28, 7.353, 4.378], [8.485, 4.712, 9.529], [2.817, 9.251, 6.318], [4.855, 3.592, 2.164], [7.835, 1.197, 10.688], [6.836, 8.592, 2.086], [9.586, 0.224, 0.947], [6.969, 9.995, 4.292], [1.026, 5.97, 0.816], [10.583, 8.401, 6.254], [0.588, 7.857, 10.178], [3.62, 1.068, 10.328], [10.787, 10.028, 10.042], [8.391, 1.609, 7.662], [0.538, 8.37, 4.071], [9.251, 3.563, 6.583], [5.207, 7.705, 8.933], [4.653, 9.779, 3.767], [9.716, 5.471, 0.379], [7.206, 2.439, 5.145], [5.892, 1.507, 6.812], [10.805, 4.908, 9.31], [7.181, 8.035, 7.705], [9.987, 2.09, 10.521], [6.603, 5.553, 2.554], [5.412, 5.561, 4.96], [7.869, 4.667, 4.636], [9.966, 6.051, 5.744], [3.769, 5.695, 2.121]], "Si": [[6.723, 5.89, 4.125], [1.021, 5.451, 8.386], [10.078, 9.765, 0.476], [7.574, 8.711, 3.521], [2.125, 10.21, 7.431], [1.768, 6.858, 10.679], [6.38, 4.07, 1.903], [6.833, 1.722, 8.118], [2.812, 2.371, 9.767], [7.219, 8.722, 0.52], [10.563, 8.22, 2.822], [8.823, 5.018, 6.108], [6.956, 4.321, 9.832], [3.901, 5.674, 5.606]]}}, "run_times": ["melt and quench on the learned potential PET-MAD-S 1.6 (with VASP's single points, to correct its pressure), 6 runs (99 to 102 atoms): 6,067 to 10,093 s each on 4 vCPUs (AMD EPYC).", "r²SCAN+rVV10 relaxation in VASP, 6 runs (99 to 102 atoms): 343 to 1,279 s each on 16 vCPUs (AMD EPYC, Intel Xeon).", "r²SCAN response to a field in VASP, 4 runs (99 to 102 atoms): 839 to 1,749 s each on 16 vCPUs (AMD EPYC).", "r²SCAN response to a field in VASP (again, by damped steps, as the Born charges had missed their sum rule), 3 runs (99 to 102 atoms): 2,004 to 2,321 s each on 16 vCPUs (AMD EPYC).", "r²SCAN+rVV10 force constants in VASP, 4 runs (99 to 102 atoms): 485 to 731 s each on 16 vCPUs (AMD EPYC, Intel Xeon).", "r²SCAN+rVV10 elastic constants in VASP, 6 runs (99 to 102 atoms): 627 to 1,162 s each on 16 vCPUs (AMD EPYC, Intel Xeon).", "HSE06 levels in VASP, 4 runs (99 to 102 atoms): 124 to 159 s each on 16 vCPUs (AMD EPYC, Intel Xeon).", "r²SCAN optical spectrum in VASP, 4 runs (99 to 102 atoms): 477 to 611 s each on 16 vCPUs (AMD EPYC)."]}